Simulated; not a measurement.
{"formula": "LaRh5SnP2", "space_group": "P4/mmm", "property": "band gap", "method": {"name": "HSE06, without phonons or spin–orbit coupling, but for the values that name the coupling", "program": "dft", "known_error": "In our tests HSE06 closed several narrow gaps, of up to 0.3 eV, and an optical one of 0.75 eV. A zero can also be false where the real crystal has a lower symmetry."}, "structure": {"cell": {"a": 4.066, "c": 10}, "sites": [["La", "1a", 0, 0, 0], ["Rh", "1c", 0.5, 0.5, 0], ["Rh", "4i", 0, 0.5, 0.3267], ["Sn", "1b", 0, 0, 0.5], ["P", "2h", 0.5, 0.5, 0.2271]], "relaxed_in": "r²SCAN", "starting_structure": "a calculated one from the Alexandria database"}, "values": {"band_gap_eV": 0.0, "band_gap_with_spin_orbit_eV": 0.0}, "ground_state": {"method": "r²SCAN", "program": "dft", "energy_above_hull_meV_per_atom": 71, "band_gap_eV": 0.0, "band_gap_with_spin_orbit_eV": 0.0, "magnetic_order": "none"}, "notes_on_the_results": {"notes": ["When HSE06 is made self-consistent with spin–orbit coupling, there is still no gap."]}, "run_times": {"this_property": ["HSE06 single point with band energies (9 atoms, 147 k-points, bands at 6 k-points): 19 s on 16 vCPUs (AMD EPYC).", "r²SCAN+SOC single point with band energies (9 atoms, 192 k-points, with a search for the band edges over many further k-points): 14 s on 16 vCPUs (AMD EPYC).", "HSE06+SOC single point with band energies (9 atoms, 147 k-points, bands at 3 k-points): 4.3 min on 32 vCPUs (Intel Xeon).", "Together these used 2.4 vCPU-hours."]}}